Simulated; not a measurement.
{"property": "core-level binding energies and their shifts (XPS)", "surface": "bare β-Si₃N₄(0001)", "species": "CHF3 (trifluoromethane), after a reaction on the surface. It is split into CHF (bonded to the surface's N) and 2 × F (bonded to the surface's Si). Within the adsorbate 2 C–F bonds opened. Within the slab 1 Si–N bond formed.", "structure_from": "r²SCAN+rVV10 in our DFT code relaxed it, after a search with a learned potential. That search was for the whole adsorbate and met this product on the way, so other products may lie lower, and the barrier to it wasn't calculated. In that functional it lies at -5.42 eV from the clean slab and the free adsorbate.", "series": ["Core levels of the products of the adsorption of the fluoromethanes on bare β-Si₃N₄(0001), changing the number of F", "Core levels of the products of the adsorption of compounds of C on bare β-Si₃N₄(0001), changing the ligands", "Core levels of the products of the adsorption of CHF3 on β-Si₃N₄(0001), changing how the surface is ended"], "slab": "The slab was cut from the bulk crystal, with five atomic planes. Its lowest layers are held at the bulk's places, and their cut bonds are capped with H. Its top was annealed with the learned potential PET-MAD-S 1.6, and r²SCAN+rVV10 then chose among several forms. Here its cell has 45 Si, 60 N, 19 H, C and 3 F in all, on 1.50 nm², which makes 0.67 of the added species per nm². This is the cleaved face, whose threefold Si and twofold N atoms have states in the gap. The crystal's own narrow channels run straight through the slab, to its held back. The clean face is metastable, as a rearranged form of a slab of 123 atoms lies about 1.5 eV lower in r²SCAN+rVV10.", "definition": "A binding energy is the energy that takes one electron out of that atom's core shell, with the other electrons relaxed and the nuclei held, as in the main line of an X-ray photoelectron spectrum (XPS). It counts from the clean face's vacuum level, with the substrate's own lines held where they are on the clean face, as spectra are aligned in practice. A measured spectrum counts from the sample's Fermi level, and so lies several eV lower, so it's the distances between the lines here, the substrate's included, that compare with one. A shift is this line less the other, so that a positive one is a higher binding energy. Its initial-state part is the change in the depth of the shell's Kohn–Sham level without a hole, and its final-state part is the rest, which is negative where the hole is better screened. Satellites, multiplets and vibrations are left out.", "method": "Plane-wave PAW DFT in VASP 6.6.1, in r²SCAN, HSE06 and PBEsol, all on that one structure, with a cutoff of 450 eV, real-space projectors, Gaussian smearing of 0.05 eV, the Γ point, and the Coulomb kernel cut off across the vacuum. The PAW files are Si_GW, N_GW, H, C and F. Each energy is the difference of two self-consistent total energies, with and without the hole (ΔSCF). The hole is spherical and has no spin, and the rest of the core is frozen. The runs have no spin. The electron leaves the slab. Our own classical correction turns the thin slab, with a hole in every cell, into a thick solid with one hole. It treats the hole as a charge in a layered dielectric (after Komsa and Pasquarello, Phys. Rev. Lett. 110, 095505, 2013), whose permittivity is the slab's own answer to a field in r²SCAN. With a hole the bands' fillings are held, with few or no empty bands, so VASP's warnings of too few bands and of their order are expected. The energy is minimised until a step gains under 3 meV, or for at most 16 steps (twice, if those still gain over 30), in PBEsol from the ground state's orbitals, and then in each other functional from the last one's. That aims at the state which grows out of the ground state, though where the hole pulls an empty level down, electrons can drift into it. Charges are Bader's, from critic2, and count the hole's own. They're only a rough guide to a shift, since a hole makes its atom's basin swell, and the border between two atoms of one element moves easily. So a species' gain of Bader electrons overstates what the hole draws from the slab, most of all where its atom is bonded to the surface. A bond here is a distance within about 0.4 Å of the sum of two covalent radii.", "scale": "The calculation gives only differences, so each functional is made to match one measured line of each element, which no shift depends on: F 1s at 694.31 eV in HF gas (as given by Beach, 1985); C 1s at 290.84 eV in CH4 gas (as given by Wang and Chong, 2025); Si 2p3/2 at 107.1 eV in SiH4 gas (our estimate from the 107.3 eV that Ozaki et al., 2016 give for Si 2p, which we take for the doublet's centre); N 1s at 405.52 eV in NH3 gas (as given by Jana and Herbert, 2023).", "known_errors": "Our lab check was on OH, water and small molecules on oxides, half of them on TiO₂. r²SCAN missed 14 measured shifts between two lines of one element in one sample by 0.30 eV on average, or 11% of their mean size (HSE06 by 0.31 eV and PBEsol by 0.29 eV), and by 1.1 at most, and had the right sign in 14 of the 14 of 0.2 eV or more. It missed 4 distances between lines of unlike elements by 0.34 eV on average, or 0.16% (HSE06 by 0.26 eV and PBEsol by 0.53 eV), and by 0.5 at most. That met our own marks. It had no case like this one, with such a species on this sort of substrate, so these values' errors may be larger. On the molecules by which we chose the PAW files, r²SCAN's shifts differed on average from those of all-electron PySCF, whose whole core relaxes, by 0.03 eV for F (3%; 8 molecules; 0.01 eV in the final-state part alone), 0.05 eV for C (1%; 10 molecules; 0.03 eV in the final-state part alone), 0.18 eV for Si (7%; 6 molecules; 0.11 eV in the final-state part alone) and 0.04 eV for N (1%; 8 molecules; 0.02 eV in the final-state part alone). In tests on a few insulators and semiconductors, a line moved by 0.03 eV on average and 0.16 at most with the holes twice as far apart, at the same coverage (21 holes, in PBEsol); by 0.03 eV on average and 0.10 at most with a thicker slab (9 holes, in PBEsol); by 0.01 eV on average and 0.08 at most with a finer k-mesh (15 holes, in PBEsol); by 0.03 eV on average and 0.13 at most with a cutoff of 600 eV and exact projectors (9 holes, in r²SCAN). Between our thin slabs of one compound, the distance of the substrate's own lines from each other varies by up to about 0.4 eV (0.7 in SrTiO₃). No shift of a surface species from a free molecule was checked against measurements, and such a one also has the error of the face's vacuum level. The lines are for this coverage, and include the field of the species in the other cells. In three PBEsol tests outside metals, a quarter of the coverage moved a line by 0.14 to 0.37 eV, or 14 to 27% of the species' change to the vacuum level. A line also depends on its structure: bonds 0.02 Å shorter moved one molecule's Hf 4f by 0.22 eV.", "substrate": {"about": "Its own lines are of a hole on one atom near the clean slab's middle, which is only 3 Å under its outermost atoms, moved by their initial-state shifts to the mean of that element's atoms there.", "binding_energy_eV": {"Si 2p3/2": {"r²SCAN": 106.81, "HSE06": 106.81, "PBEsol": 106.73}, "N 1s": {"r²SCAN": 402.64, "HSE06": 402.66, "PBEsol": 402.81}}, "standard_deviation_of_those_atoms'_levels_in_r²SCAN_eV": {"Si": 0.15, "N": 0.25}, "electronic_permittivity_in_the_slab's_middle_in_r²SCAN": 4.3, "change_of_the_vacuum_level_from_the_clean_face's_in_r²SCAN_eV": -0.01}, "lines": [{"line": "F 1s", "atom": "F1", "which_is": "F, bonded to Si of the surface", "atoms_like_it_with_itself": 2, "bond_lengths_ang": {"surface Si": [1.59]}, "height_over_the_clean_face's_outermost_heavy_atom_ang": 1.1, "binding_energy_eV": {"r²SCAN": 691.37, "HSE06": 691.26, "PBEsol": 691.37}, "shifts": [{"from": "free CHF3's F bonded to C", "eV": {"r²SCAN": -3.19, "HSE06": -3.3, "PBEsol": -3.18}, "initial-state_part_in_r²SCAN_eV": -1.18, "final-state_part_in_r²SCAN_eV": -2.01}], "in_r²SCAN": {"bader_charge_without_and_with_the_hole_e": [-0.85, -0.03], "species'_gain_of_bader_electrons_with_the_hole": 0.21, "range_of_the_like_atoms'_initial-state_shifts_from_this_one_eV": [0.0, 0.15], "correction_for_the_hole's_images_already_included_eV": 1.96}}, {"line": "C 1s", "atom": "C2", "which_is": "C in CHF, bonded to H and F, and to N of the surface", "atoms_like_it_with_itself": 1, "bond_lengths_ang": {"H": [1.09], "F": [1.31], "surface N": [1.27]}, "height_over_the_clean_face's_outermost_heavy_atom_ang": 0.9, "doubt": "Its energy was slow to settle, probably as electrons drifted into a level that the hole pulls down. So every functional's value may include some or all of that transfer, and a measured line may be split, or lie higher. ", "binding_energy_eV": {"r²SCAN": 294.05, "HSE06": 294.63, "PBEsol": 293.85}, "shifts": [{"from": "free CHF3's C bonded to H and 3 F", "eV": {"r²SCAN": -5.03, "HSE06": -4.63, "PBEsol": -5.0}, "initial-state_part_in_r²SCAN_eV": -1.28, "final-state_part_in_r²SCAN_eV": -3.75}], "in_r²SCAN": {"bader_charge_without_and_with_the_hole_e": [1.43, 0.18], "species'_gain_of_bader_electrons_with_the_hole": 1.54, "correction_for_the_hole's_images_already_included_eV": 1.8}}, {"line": "F 1s", "atom": "F3", "which_is": "F in CHF, bonded to C", "atoms_like_it_with_itself": 1, "bond_lengths_ang": {"C": [1.31]}, "height_over_the_clean_face's_outermost_heavy_atom_ang": 1.9, "doubt": "Its energy was slow to settle, probably as electrons drifted into a level that the hole pulls down. So every functional's value may include some or all of that transfer, and a measured line may be split, or lie higher. ", "binding_energy_eV": {"r²SCAN": 693.84, "HSE06": 693.9, "PBEsol": 693.76}, "shifts": [{"from": "free CHF3's F bonded to C", "eV": {"r²SCAN": -0.71, "HSE06": -0.67, "PBEsol": -0.79}, "initial-state_part_in_r²SCAN_eV": 1.51, "final-state_part_in_r²SCAN_eV": -2.22}], "in_r²SCAN": {"bader_charge_without_and_with_the_hole_e": [-0.65, 0.06], "species'_gain_of_bader_electrons_with_the_hole": 0.47, "correction_for_the_hole's_images_already_included_eV": 2.04}}, {"line": "Si 2p3/2", "atom": "Si4", "which_is": "surface Si bonded to 3 N, and to F of the species", "atoms_like_it_with_itself": 2, "bond_lengths_ang": {"N": [1.63, 1.75, 1.78], "species F": [1.59]}, "height_over_the_clean_face's_outermost_heavy_atom_ang": -0.2, "binding_energy_eV": {"r²SCAN": 106.81, "HSE06": 106.82, "PBEsol": 106.73}, "shifts": [{"from": "the substrate's own line", "eV": {"r²SCAN": 0.0, "HSE06": 0.01, "PBEsol": 0.0}, "initial-state_part_in_r²SCAN_eV": -0.32, "final-state_part_in_r²SCAN_eV": 0.32}], "in_r²SCAN": {"bader_charge_without_and_with_the_hole_e": [3.11, 3.16], "range_of_the_like_atoms'_initial-state_shifts_from_this_one_eV": [0.0, 0.12], "correction_for_the_hole's_images_already_included_eV": 1.83}}, {"line": "N 1s", "atom": "N5", "which_is": "surface N bonded to 2 Si, and to C of the species", "atoms_like_it_with_itself": 1, "bond_lengths_ang": {"Si": [1.9, 2.0], "species C": [1.27]}, "height_over_the_clean_face's_outermost_heavy_atom_ang": -0.3, "doubt": "Its energy was slow to settle, probably as electrons drifted into a level that the hole pulls down. So every functional's value may include some or all of that transfer, and a measured line may be split, or lie higher. ", "binding_energy_eV": {"r²SCAN": 405.24, "HSE06": 405.37, "PBEsol": 405.27}, "shifts": [{"from": "the substrate's own line", "eV": {"r²SCAN": 2.61, "HSE06": 2.71, "PBEsol": 2.46}, "initial-state_part_in_r²SCAN_eV": 2.5, "final-state_part_in_r²SCAN_eV": 0.11}], "in_r²SCAN": {"bader_charge_without_and_with_the_hole_e": [-1.76, -1.43], "correction_for_the_hole's_images_already_included_eV": 1.87}}, {"line": "Si 2p3/2", "atom": "Si6", "which_is": "surface Si bonded to 4 N", "atoms_like_it_with_itself": 1, "bond_lengths_ang": {"N": [1.68, 1.71, 1.94, 2.0]}, "height_over_the_clean_face's_outermost_heavy_atom_ang": -0.5, "doubt": "Its energy was slow to settle, probably as electrons drifted into a level that the hole pulls down. So every functional's value may include some or all of that transfer, and a measured line may be split, or lie higher. ", "binding_energy_eV": {"r²SCAN": 108.15, "HSE06": 108.55, "PBEsol": 108.02}, "shifts": [{"from": "the substrate's own line", "eV": {"r²SCAN": 1.34, "HSE06": 1.74, "PBEsol": 1.3}, "initial-state_part_in_r²SCAN_eV": 2.01, "final-state_part_in_r²SCAN_eV": -0.67}], "in_r²SCAN": {"bader_charge_without_and_with_the_hole_e": [2.9, 2.45], "correction_for_the_hole's_images_already_included_eV": 1.77}}, {"line": "N 1s", "atom": "N7", "which_is": "surface N bonded to 3 Si", "atoms_like_it_with_itself": 1, "bond_lengths_ang": {"Si": [1.69, 1.79, 1.94]}, "height_over_the_clean_face's_outermost_heavy_atom_ang": -0.4, "binding_energy_eV": {"r²SCAN": 403.37, "HSE06": 403.49, "PBEsol": 403.48}, "shifts": [{"from": "the substrate's own line", "eV": {"r²SCAN": 0.73, "HSE06": 0.83, "PBEsol": 0.67}, "initial-state_part_in_r²SCAN_eV": 1.1, "final-state_part_in_r²SCAN_eV": -0.37}], "in_r²SCAN": {"bader_charge_without_and_with_the_hole_e": [-2.17, -1.67], "correction_for_the_hole's_images_already_included_eV": 1.79}}], "agreement_of_the_functionals": {"shifts_whose_sign_they_agree_on": 6, "shifts_whose_sign_they_disagree_on": 0, "other_shifts_within_0.1_eV_of_zero_in_one_or_more": 1, "their_mean_span": "0.22 eV, or 11% of the shifts' mean size"}, "clean_face's_top_atoms'_binding_energies_in_r²SCAN_eV": ["N bonded to 3 Si, 0.0 Å deep: 404.16", "Si bonded to 3 N, 0.5 Å deep: 107.24", "N bonded to 2 Si, 0.2 Å deep: 401.74", "Si bonded to 4 N, 1.6 Å deep: 106.64", "N bonded to 3 Si, 1.7 Å deep: 402.12", "N bonded to 3 Si, 1.7 Å deep: 402.98"], "structure": {"about": "In Å, with z along the outward normal. The atoms with lines are numbered, and the rest of the species and the slab's nearest atoms follow.", "cell_ang": [[13.158, 0.0, 0.0], [-6.579, 11.395, 0.0], [0.0, 0.0, 20.0]], "atoms": ["F1 0.00 0.00 0.00", "C2 -1.93 1.79 -0.20", "F3 -2.39 1.22 0.88", "Si4 -0.37 -0.91 -1.25", "N5 -2.46 1.53 -1.33", "Si6 -3.49 -0.18 -1.54", "N7 -4.43 -1.87 -1.46", "H -1.10 2.47 -0.02", "F -2.59 4.19 0.01", "Si -3.15 4.99 -1.25", "N 0.16 -2.45 -1.29", "N -4.33 0.42 -2.86", "Si -2.87 -2.52 -1.50", "N -2.13 -1.07 -1.02", "N -0.11 0.02 -2.71", "Si -5.64 -2.27 -2.72", "Si -1.83 2.60 -2.76", "N -2.33 6.59 -1.09", "N -2.54 4.16 -2.70", "N -4.77 5.15 -1.29", "N 1.90 1.51 -1.30", "N -6.72 -0.96 -2.70", "Si -3.34 0.40 -4.25", "N -0.14 2.78 -2.64", "N -4.72 -2.40 -4.21", "N -2.52 -3.46 -2.81", "Si 0.57 -3.23 -2.69", "N -2.32 1.79 -4.21", "Si -0.55 -0.80 -4.18", "Si -6.06 0.64 -2.72", "N -2.31 -0.99 -4.13", "Si 0.93 1.40 -2.67", "N -6.63 -3.73 -2.70"]}, "run_times": ["the ground state of a slab in VASP, in PBEsol and then r²SCAN and then HSE06, with its answer to a field (128 atoms): 878 s on 16 vCPUs (AMD EPYC).", "a core hole of a slab in VASP, in PBEsol and then r²SCAN and then HSE06, 7 runs (128 atoms): 585 to 821 s each on 16 vCPUs (AMD EPYC, Intel Xeon)."]}